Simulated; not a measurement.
{"formula": "SrCuAlTe3", "space_group": "P2_1/m", "property": "effective masses", "method": {"name": "r²SCAN+rVV10 without spin–orbit coupling or phonons, as the bare bands' conductivity masses, averaged over each edge's carriers at 300 K", "program": "The DFT code and BoltzTraP2 26.3.1"}, "notes": ["A carrier's mass is the harmonic mean over directions.", "The distance to the next band is the least at one k-point, among the states within 0.1 eV of the edge.", "Spin–orbit coupling on its heavy atoms can change the masses markedly.", "Coordinates of k are in the reciprocal axes of the conventional cell.", "The remaining notes are on the crystal's structure and ground state.", "r²SCAN+rVV10 puts Cu's and Ag's filled d levels too high, so such a compound's gap is typically 0.6 to 1.1 eV too narrow, and can close."], "caution": "Some of these results are doubtful; see the notes after them.", "structure": {"cell": {"a": 8.704, "b": 4.194, "c": 9.283, "beta": 104.35}, "sites": [["Sr", "2e", 0.1834, 0.25, 0.2542], ["Cu", "2e", 0.061, 0.25, 0.5691], ["Al", "2e", 0.6647, 0.25, 0.1498], ["Te", "2e", 0.1201, 0.25, 0.8664], ["Te", "2e", 0.5583, 0.25, 0.8473], ["Te", "2e", 0.7553, 0.25, 0.4566]], "relaxed_in": "r²SCAN+rVV10", "starting_structure": "a calculated one from the Open Quantum Materials Database"}, "values": {"electron_mass_mₑ": 0.49, "electron_masses_by_direction_mₑ": {"along b": 0.25, "at 15° from a": 0.7, "at 15° from the normal to the ab plane": 1.5}, "electron_density_of_states_mass_mₑ": 0.58, "effective_density_of_conduction_states_at_300_K_per_cm3": 1.1e+19, "conduction_bottom_at": "zone-boundary point k = (0, 0, 0.5)", "distance_to_the_next_conduction_band_eV": 0.4, "hole_mass_mₑ": 0.52, "hole_masses_by_direction_mₑ": {"along b": 0.19, "at 13° from [101]": 1.9, "at 9° from [10−1]": 10}, "hole_density_of_states_mass_mₑ": 1.3, "effective_density_of_valence_states_at_300_K_per_cm3": 3.8e+19, "valence_top_at": "Γ", "distance_to_the_next_valence_band_eV": 0.56}, "ground_state": {"method": "r²SCAN+rVV10", "program": "dft", "energy_above_hull_meV_per_atom": 93, "magnetic_order": "none"}, "notes_on_the_results": {"notes": ["The gap of these bands, 0.44 eV, is well under HSE06's with spin–orbit coupling, 0.82, so a light band's mass is probably too light."], "on_the_method": {"known_error": "These bands' gap is far from HSE06's, which our tests don't cover, and a light band's mass can then be off by a factor of two or more."}}, "run_times": {"this_property": ["r²SCAN+rVV10 single point with band energies, 6 runs (12 atoms, 72 k-points): from 12 s (bands at 50 k-points) to 23 s (bands at 320 k-points) on 16 vCPUs (AMD EPYC), summing to 1.9 min.", "BoltzTraP2, band interpolation and Boltzmann transport (12 atoms, 3 bands, 777 irreducible k-points): 23 s on 4 vCPUs (AMD EPYC).", "Together these used 32 vCPU-minutes."]}}